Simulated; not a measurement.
{"series": "on AlN(10-10), with one NH₂ on each top Al and one H on each top N: first AlL₃ binds at N–H and loses L as HL; and in this step an H atom takes the grafted group's L, as HL", "what_changes": "the ligand L", "about": "These values are gathered from the members' own records, and the series may have further members that aren't given here. A pair of members is compared in the methods that have both. The methods disagree on it if two put it in opposite orders, each by more than any stated margin, and it's otherwise too close to tell if one is within that margin. Signs are counted likewise. A percentage is null where the mean size is within the margin. Agreement between methods doesn't show that they're right.", "quantities": [{"quantity": "the barrier from the lowest earlier minimum on the surface to the saddle, in eV", "methods_and_checks": ["Plane-wave PAW DFT on slabs in the DFT code, with no zero-point terms. A learned potential proposed the structures, r²SCAN+rVV10 converged them, and any other method is a single point on those. This sort of step hasn't been checked against measurements. Where 17 of our saddles' energies from the gas were set against experiments, mostly for small molecules on silicon and metals, r²SCAN+rVV10 was off by 0.38 eV on average (70% of their mean size), and too low in 16. On the same structures the error was 0.30 eV (55%) in rev-vdW-DF2, 0.28 eV (51%) in RPBE. RPBE has no dispersion term, so can put a state that dispersion binds, as it does a large adsorbed molecule, far too high. The methods' agreement is therefore also counted without it."], "members": [{"member": "Cl", "note": "Its radical was aimed by rule, with no wider search.", "r²SCAN+rVV10": 0.88, "HSE06-D3(BJ)": 0.88, "rev-vdW-DF2": 0.61, "RPBE": 0.38, "ωB97M-V": 1.09}, {"member": "Et", "r²SCAN+rVV10": 0.64, "HSE06-D3(BJ)": 0.65, "rev-vdW-DF2": 0.5, "RPBE": 0.56}, {"member": "Me", "r²SCAN+rVV10": 0.91, "HSE06-D3(BJ)": 0.89, "rev-vdW-DF2": 0.8, "RPBE": 0.63, "ωB97M-V": 1.01}], "agreement": {"margin": 0.03, "all methods but RPBE": {"on_each_member's_sign": {"agree": 3, "disagree": 0}, "on_each_pair's_order": {"agree": 2, "disagree": 1}}, "all methods": {"on_each_member's_sign": {"agree": 3, "disagree": 0}, "on_each_pair's_order": {"agree": 1, "disagree": 2}}, "HSE06-D3(BJ) against r²SCAN+rVV10": {"on_each_member's_sign": {"agree": 3, "disagree": 0}, "on_each_pair's_order": {"agree": 2, "disagree": 0, "too_close_to_tell": 1}, "mean_difference": -0.00333, "mean_absolute_difference_as_percent_of_the_mean_size": 1.2, "mean_absolute_difference_in_changes_between_members_as_percent_of_their_mean_size": 11.1}, "rev-vdW-DF2 against r²SCAN+rVV10": {"on_each_member's_sign": {"agree": 3, "disagree": 0}, "on_each_pair's_order": {"agree": 2, "disagree": 0, "too_close_to_tell": 1}, "mean_difference": -0.173, "mean_absolute_difference_as_percent_of_the_mean_size": 21.4, "mean_absolute_difference_in_changes_between_members_as_percent_of_their_mean_size": 59.3}, "ωB97M-V against r²SCAN+rVV10": {"on_each_member's_sign": {"agree": 2, "disagree": 0}, "on_each_pair's_order": {"agree": 0, "disagree": 0, "too_close_to_tell": 1}, "mean_difference": 0.155, "mean_absolute_difference_as_percent_of_the_mean_size": 17.3, "mean_absolute_difference_in_changes_between_members_as_percent_of_their_mean_size": 366.7}, "RPBE against r²SCAN+rVV10": {"on_each_member's_sign": {"agree": 3, "disagree": 0}, "on_each_pair's_order": {"agree": 1, "disagree": 1, "too_close_to_tell": 1}, "mean_difference": -0.287, "mean_absolute_difference_as_percent_of_the_mean_size": 35.4, "mean_absolute_difference_in_changes_between_members_as_percent_of_their_mean_size": 155.6}}}, {"quantity": "the largest rise on the whole way from the reactants to the products, any desorption included, in eV", "methods_and_checks": ["Plane-wave PAW DFT on slabs in the DFT code, with no zero-point terms. A learned potential proposed the structures, r²SCAN+rVV10 converged them, and any other method is a single point on those. This sort of step hasn't been checked against measurements. Where 17 of our saddles' energies from the gas were set against experiments, mostly for small molecules on silicon and metals, r²SCAN+rVV10 was off by 0.38 eV on average (70% of their mean size), and too low in 16. On the same structures the error was 0.30 eV (55%) in rev-vdW-DF2, 0.28 eV (51%) in RPBE. RPBE has no dispersion term, so can put a state that dispersion binds, as it does a large adsorbed molecule, far too high. The methods' agreement is therefore also counted without it."], "members": [{"member": "Cl", "note": "Its radical was aimed by rule, with no wider search.", "r²SCAN+rVV10": 1.0, "HSE06-D3(BJ)": 0.98, "rev-vdW-DF2": 0.73, "RPBE": 0.51, "ωB97M-V": 1.12}, {"member": "Et", "r²SCAN+rVV10": 0.64, "HSE06-D3(BJ)": 0.65, "rev-vdW-DF2": 0.5, "RPBE": 0.66}, {"member": "Me", "r²SCAN+rVV10": 0.91, "HSE06-D3(BJ)": 0.89, "rev-vdW-DF2": 0.8, "RPBE": 0.63, "ωB97M-V": 1.01}], "agreement": {"margin": 0.03, "all methods but RPBE": {"on_each_member's_sign": {"agree": 3, "disagree": 0}, "on_each_pair's_order": {"agree": 2, "disagree": 1}}, "all methods": {"on_each_member's_sign": {"agree": 3, "disagree": 0}, "on_each_pair's_order": {"agree": 0, "disagree": 2, "too_close_to_tell": 1}}, "HSE06-D3(BJ) against r²SCAN+rVV10": {"on_each_member's_sign": {"agree": 3, "disagree": 0}, "on_each_pair's_order": {"agree": 3, "disagree": 0}, "mean_difference": -0.01, "mean_absolute_difference_as_percent_of_the_mean_size": 2.0, "mean_absolute_difference_in_changes_between_members_as_percent_of_their_mean_size": 8.3}, "rev-vdW-DF2 against r²SCAN+rVV10": {"on_each_member's_sign": {"agree": 3, "disagree": 0}, "on_each_pair's_order": {"agree": 2, "disagree": 1}, "mean_difference": -0.173, "mean_absolute_difference_as_percent_of_the_mean_size": 20.4, "mean_absolute_difference_in_changes_between_members_as_percent_of_their_mean_size": 44.4}, "ωB97M-V against r²SCAN+rVV10": {"on_each_member's_sign": {"agree": 2, "disagree": 0}, "on_each_pair's_order": {"agree": 1, "disagree": 0}, "mean_difference": 0.11, "mean_absolute_difference_as_percent_of_the_mean_size": 11.5, "mean_absolute_difference_in_changes_between_members_as_percent_of_their_mean_size": 22.2}, "RPBE against r²SCAN+rVV10": {"on_each_member's_sign": {"agree": 3, "disagree": 0}, "on_each_pair's_order": {"agree": 0, "disagree": 2, "too_close_to_tell": 1}, "mean_difference": -0.25, "mean_absolute_difference_as_percent_of_the_mean_size": 31.0, "mean_absolute_difference_in_changes_between_members_as_percent_of_their_mean_size": 141.7}}}, {"quantity": "the saddle's energy from the gas, in eV", "methods_and_checks": ["Plane-wave PAW DFT on slabs in the DFT code, with no zero-point terms. A learned potential proposed the structures, r²SCAN+rVV10 converged them, and any other method is a single point on those. This sort of step hasn't been checked against measurements. Where 17 of our saddles' energies from the gas were set against experiments, mostly for small molecules on silicon and metals, r²SCAN+rVV10 was off by 0.38 eV on average (70% of their mean size), and too low in 16. On the same structures the error was 0.30 eV (55%) in rev-vdW-DF2, 0.28 eV (51%) in RPBE. RPBE has no dispersion term, so can put a state that dispersion binds, as it does a large adsorbed molecule, far too high. The methods' agreement is therefore also counted without it."], "members": [{"member": "Cl", "note": "Its radical was aimed by rule, with no wider search.", "r²SCAN+rVV10": 0.73, "HSE06-D3(BJ)": 0.84, "rev-vdW-DF2": 0.48, "RPBE": 0.51, "ωB97M-V": 1.12}, {"member": "Et", "r²SCAN+rVV10": 0.46, "HSE06-D3(BJ)": 0.61, "rev-vdW-DF2": 0.29, "RPBE": 0.66}, {"member": "Me", "r²SCAN+rVV10": 0.63, "HSE06-D3(BJ)": 0.76, "rev-vdW-DF2": 0.48, "RPBE": 0.61, "ωB97M-V": 0.97}], "agreement": {"margin": 0.03, "all methods but RPBE": {"on_each_member's_sign": {"agree": 3, "disagree": 0}, "on_each_pair's_order": {"agree": 2, "disagree": 0, "too_close_to_tell": 1}}, "all methods": {"on_each_member's_sign": {"agree": 3, "disagree": 0}, "on_each_pair's_order": {"agree": 0, "disagree": 3}}, "HSE06-D3(BJ) against r²SCAN+rVV10": {"on_each_member's_sign": {"agree": 3, "disagree": 0}, "on_each_pair's_order": {"agree": 3, "disagree": 0}, "mean_difference": 0.13, "mean_absolute_difference_as_percent_of_the_mean_size": 21.4, "mean_absolute_difference_in_changes_between_members_as_percent_of_their_mean_size": 14.8}, "rev-vdW-DF2 against r²SCAN+rVV10": {"on_each_member's_sign": {"agree": 3, "disagree": 0}, "on_each_pair's_order": {"agree": 2, "disagree": 0, "too_close_to_tell": 1}, "mean_difference": -0.19, "mean_absolute_difference_as_percent_of_the_mean_size": 31.3, "mean_absolute_difference_in_changes_between_members_as_percent_of_their_mean_size": 37.0}, "ωB97M-V against r²SCAN+rVV10": {"on_each_member's_sign": {"agree": 2, "disagree": 0}, "on_each_pair's_order": {"agree": 1, "disagree": 0}, "mean_difference": 0.365, "mean_absolute_difference_as_percent_of_the_mean_size": 53.7, "mean_absolute_difference_in_changes_between_members_as_percent_of_their_mean_size": 50.0}, "RPBE against r²SCAN+rVV10": {"on_each_member's_sign": {"agree": 3, "disagree": 0}, "on_each_pair's_order": {"agree": 0, "disagree": 3}, "mean_difference": -0.0133, "mean_absolute_difference_as_percent_of_the_mean_size": 24.2, "mean_absolute_difference_in_changes_between_members_as_percent_of_their_mean_size": 155.6}}}, {"quantity": "the adsorption energy, in eV", "methods_and_checks": ["Plane-wave PAW DFT on slabs in the DFT code, with no zero-point terms. A learned potential proposed the structures, r²SCAN+rVV10 converged them, and any other method is a single point on those. This sort of step hasn't been checked against measurements. Where 17 of our saddles' energies from the gas were set against experiments, mostly for small molecules on silicon and metals, r²SCAN+rVV10 was off by 0.38 eV on average (70% of their mean size), and too low in 16. On the same structures the error was 0.30 eV (55%) in rev-vdW-DF2, 0.28 eV (51%) in RPBE. RPBE has no dispersion term, so can put a state that dispersion binds, as it does a large adsorbed molecule, far too high. The methods' agreement is therefore also counted without it."], "members": [{"member": "Cl", "note": "Its radical was aimed by rule, with no wider search.", "r²SCAN+rVV10": -0.15, "HSE06-D3(BJ)": -0.04, "rev-vdW-DF2": -0.14, "RPBE": 0.13, "ωB97M-V": 0.03}, {"member": "Et", "r²SCAN+rVV10": -0.18, "HSE06-D3(BJ)": -0.04, "rev-vdW-DF2": -0.2, "RPBE": 0.11}, {"member": "Me", "r²SCAN+rVV10": -0.28, "HSE06-D3(BJ)": -0.13, "rev-vdW-DF2": -0.33, "RPBE": -0.02, "ωB97M-V": -0.05}], "agreement": {"margin": 0.03, "all methods but RPBE": {"on_each_member's_sign": {"agree": 2, "disagree": 0, "too_close_to_tell": 1}, "on_each_pair's_order": {"agree": 2, "disagree": 0, "too_close_to_tell": 1}}, "all methods": {"on_each_member's_sign": {"agree": 0, "disagree": 2, "too_close_to_tell": 1}, "on_each_pair's_order": {"agree": 2, "disagree": 0, "too_close_to_tell": 1}}, "HSE06-D3(BJ) against r²SCAN+rVV10": {"on_each_member's_sign": {"agree": 3, "disagree": 0}, "on_each_pair's_order": {"agree": 2, "disagree": 0, "too_close_to_tell": 1}, "mean_difference": 0.133, "mean_absolute_difference_as_percent_of_the_mean_size": 65.6, "mean_absolute_difference_in_changes_between_members_as_percent_of_their_mean_size": 30.8}, "rev-vdW-DF2 against r²SCAN+rVV10": {"on_each_member's_sign": {"agree": 3, "disagree": 0}, "on_each_pair's_order": {"agree": 2, "disagree": 0, "too_close_to_tell": 1}, "mean_difference": -0.02, "mean_absolute_difference_as_percent_of_the_mean_size": 13.1, "mean_absolute_difference_in_changes_between_members_as_percent_of_their_mean_size": 46.2}, "ωB97M-V against r²SCAN+rVV10": {"on_each_member's_sign": {"agree": 1, "disagree": 0, "too_close_to_tell": 1}, "on_each_pair's_order": {"agree": 1, "disagree": 0}, "mean_difference": 0.205, "mean_absolute_difference_as_percent_of_the_mean_size": 95.3, "mean_absolute_difference_in_changes_between_members_as_percent_of_their_mean_size": 38.5}, "RPBE against r²SCAN+rVV10": {"on_each_member's_sign": {"agree": 0, "disagree": 2, "too_close_to_tell": 1}, "on_each_pair's_order": {"agree": 2, "disagree": 0, "too_close_to_tell": 1}, "mean_difference": 0.277, "mean_absolute_difference_as_percent_of_the_mean_size": 136.1, "mean_absolute_difference_in_changes_between_members_as_percent_of_their_mean_size": 23.1}}}, {"quantity": "the reaction energy, in eV", "methods_and_checks": ["Plane-wave PAW DFT on slabs in the DFT code, with no zero-point terms. A learned potential proposed the structures, r²SCAN+rVV10 converged them, and any other method is a single point on those. This sort of step hasn't been checked against measurements. Where 17 of our saddles' energies from the gas were set against experiments, mostly for small molecules on silicon and metals, r²SCAN+rVV10 was off by 0.38 eV on average (70% of their mean size), and too low in 16. On the same structures the error was 0.30 eV (55%) in rev-vdW-DF2, 0.28 eV (51%) in RPBE. RPBE has no dispersion term, so can put a state that dispersion binds, as it does a large adsorbed molecule, far too high. The methods' agreement is therefore also counted without it."], "members": [{"member": "Cl", "note": "Its radical was aimed by rule, with no wider search.", "r²SCAN+rVV10": 0.85, "HSE06-D3(BJ)": 0.94, "rev-vdW-DF2": 0.59, "RPBE": 0.3, "ωB97M-V": 1.1}, {"member": "Et", "r²SCAN+rVV10": -1.38, "HSE06-D3(BJ)": -1.29, "rev-vdW-DF2": -1.53, "RPBE": -2.06}, {"member": "Me", "r²SCAN+rVV10": -1.27, "HSE06-D3(BJ)": -1.18, "rev-vdW-DF2": -1.42, "RPBE": -1.74, "ωB97M-V": -0.96}], "agreement": {"margin": 0.03, "all methods but RPBE": {"on_each_member's_sign": {"agree": 3, "disagree": 0}, "on_each_pair's_order": {"agree": 3, "disagree": 0}}, "all methods": {"on_each_member's_sign": {"agree": 3, "disagree": 0}, "on_each_pair's_order": {"agree": 3, "disagree": 0}}, "HSE06-D3(BJ) against r²SCAN+rVV10": {"on_each_member's_sign": {"agree": 3, "disagree": 0}, "on_each_pair's_order": {"agree": 3, "disagree": 0}, "mean_difference": 0.09, "mean_absolute_difference_as_percent_of_the_mean_size": 7.7, "mean_absolute_difference_in_changes_between_members_as_percent_of_their_mean_size": 0.0}, "rev-vdW-DF2 against r²SCAN+rVV10": {"on_each_member's_sign": {"agree": 3, "disagree": 0}, "on_each_pair's_order": {"agree": 3, "disagree": 0}, "mean_difference": -0.187, "mean_absolute_difference_as_percent_of_the_mean_size": 16.0, "mean_absolute_difference_in_changes_between_members_as_percent_of_their_mean_size": 4.9}, "ωB97M-V against r²SCAN+rVV10": {"on_each_member's_sign": {"agree": 2, "disagree": 0}, "on_each_pair's_order": {"agree": 1, "disagree": 0}, "mean_difference": 0.28, "mean_absolute_difference_as_percent_of_the_mean_size": 26.4, "mean_absolute_difference_in_changes_between_members_as_percent_of_their_mean_size": 2.8}, "RPBE against r²SCAN+rVV10": {"on_each_member's_sign": {"agree": 3, "disagree": 0}, "on_each_pair's_order": {"agree": 3, "disagree": 0}, "mean_difference": -0.567, "mean_absolute_difference_as_percent_of_the_mean_size": 48.6, "mean_absolute_difference_in_changes_between_members_as_percent_of_their_mean_size": 9.4}}}]}